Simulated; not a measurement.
{"formula": "C18H22Cl4N10O3Re2", "space_group": "C2/m", "property": "relaxed structure and formation energy", "method": {"name": "r²SCAN+rVV10", "program": "dft", "known_error": "On molecular and organic crystals with hydrogen in our tests, none with a Hubbard U, it put 14 formation energies 0.1 eV per atom below their measured enthalpies, and made volumes 5% too small, on average. Its competing phases and elements may have used any of our builds. Put on one zero, their energies agreed within 0.13 meV per atom in nine of ten, but about one magnetic run in fifty ended in another state."}, "notes": ["The values with spin–orbit coupling rest on a further run, with no atom moved. All the others leave it out.", "The hull is built from a list of measured and predicted phases of these elements, in the same method. Most of those were relaxed by a learned potential and then loosely by DFT, which in a few left the potential's cell as it was.", "In our tests the cohesive energies of 22 transition metals missed by 0.4 eV per atom on average, and a compound carries its elements' errors in proportion.", "The formation energy leaves out zero-point energy, which matters with so much hydrogen.", "The cohesive energy is relative to free atoms, and not to free molecules.", "An organic compound can lie far above the hull and still keep, since its bonds change only over high barriers.", "The groups are judged by their atoms' distances, and leave out bonds to metals.", "A label such as C1 counts that element's sites, in the structure's order.", "The formation energy is relative to hcp Re, graphite, O₂ molecules, N₂ molecules, H₂ molecules and Cl₂ molecules.", "Our list of phases has no other structure of this formula, so none was compared."], "caution": "Some of these results are doubtful; see the notes after them.", "values": {"formation_energy_eV_per_atom": -0.19, "energy_above_hull_meV_per_atom": 286, "cohesive_energy_eV_per_atom": 4.73, "band_gap_eV": 1.49, "gap_is_direct": false, "least_direct_gap_eV": 1.51, "density_g_per_cm3": 2.32, "volume_Å3_per_atom": 11.42, "magnetic_order": "none", "formation_energy_with_spin_orbit_eV_per_atom": -0.189, "band_gap_with_spin_orbit_eV": 1.39, "least_direct_gap_with_spin_orbit_eV": 1.42, "covalent_groups_of_non_metals_per_formula_unit": {"C7H8N4": 2, "C2H3N": 2}, "dimensions_of_bonding": 0, "is_polar": false, "nearest_neighbours_Å": {"C–H": 1.07, "C–N": 1.15, "Re–O": 1.7, "Re–Cl": 2.41}, "neighbours": {"Re": "2 O at 1.70 and 1.92 Å, 2 N at 2.08 Å and 2 Cl at 2.41 Å [ReO₂N₂Cl₂ octahedron, uneven bonds, angles 85 to 95°]", "C1": "2 H at 1.09 Å (110° apart) and 2 N at 1.44 Å (N–C–N 113°)", "C2": "1 N at 1.15 Å and 1 C at 1.45 Å (N–C–C 179°)", "C3": "3 H at 1.09 Å and 1 C at 1.45 Å", "C4 and C5": "1 H at 1.08 Å, 1 N at 1.34 Å and 1 C at 1.38 to 1.39 Å (N–C–C 108 to 110°)", "C6": "1 H at 1.07 Å and 2 C at 1.38 and 1.39 Å (C–C–C 105°)", "O1": "2 Re at 1.92 Å (180° apart)", "O2": "1 Re at 1.70 Å", "N1": "1 C at 1.15 Å", "N2": "2 C at 1.34 and 1.44 Å and 1 N at 1.36 Å", "N3": "1 C at 1.34 Å, 1 N at 1.36 Å (C–N–N 106°) and 1 Re at 2.08 Å", "H1, H2, H3, H4, H5, H6 and H7": "1 C at 1.07 to 1.09 Å", "Cl": "1 Re at 2.41 Å"}, "shortest_distances_of_other_pairs_Å": {"Re–Re": 3.84}, "lowest_mixture_of_other_formulas": [{"formula": "NH4Cl", "space_group": "P-43m", "share_of_atoms": 0.407, "formation_energy_eV_per_atom": -0.706, "structure_is_from": "the Materials Project"}, {"formula": "C", "share_of_atoms": 0.256}, {"formula": "C3H6N6", "space_group": "P2_1/c", "share_of_atoms": 0.243, "formation_energy_eV_per_atom": -0.23}, {"formula": "ReO2", "space_group": "Pbcn", "share_of_atoms": 0.074, "formation_energy_eV_per_atom": -1.69, "structure_is_from": "the Materials Project"}, {"formula": "Re3N", "space_group": "P-6m2", "share_of_atoms": 0.012, "formation_energy_eV_per_atom": -0.141, "structure_is_from": "the Materials Project"}, {"formula": "NH4CH2O2N", "space_group": "Ibam", "share_of_atoms": 0.009, "formation_energy_eV_per_atom": -0.731, "structure_is_from": "the Materials Project"}], "energy_above_that_mixture_meV_per_atom": 286}, "structure": {"cell": {"a": 14.939, "b": 10.677, "c": 8.489, "beta": 95.77}, "sites": [["Re", "4i", 0.1257, 0, 0.9696], ["C", "4i", 0.0955, 0, 0.356], ["C", "4i", 0.3861, 0, 0.3225], ["C", "4i", 0.4578, 0, 0.2203], ["C", "8j", 0.156, 0.2164, 0.3876], ["C", "8j", 0.1632, 0.257, 0.1345], ["C", "8j", 0.1754, 0.3104, 0.2844], ["O", "2a", 0, 0, 0], ["O", "4i", 0.2388, 0, 0.9588], ["N", "4i", 0.3295, 0, 0.4058], ["N", "8j", 0.1355, 0.1131, 0.3014], ["N", "8j", 0.1376, 0.1374, 0.1446], ["H", "4i", 0.0239, 0, 0.3162], ["H", "4i", 0.1056, 0, 0.4851], ["H", "4i", 0.4773, 0, 0.7079], ["H", "8j", 0.0467, 0.4159, 0.8531], ["H", "8j", 0.1548, 0.2152, 0.5144], ["H", "8j", 0.1726, 0.2965, 0.0205], ["H", "8j", 0.1976, 0.4035, 0.3156], ["Cl", "8j", 0.093, 0.1601, 0.7719]], "relaxed_in": "r²SCAN+rVV10", "before_relaxation": {"source": "a measured one from the Crystallography Open Database", "space_group": "C2/m", "cell": {"a": 15.263, "b": 10.79, "c": 8.54, "beta": 95.12}, "sites": [["Re", "4i", 0.1228, 0, 0.9678], ["C", "4i", 0.0942, 0, 0.354], ["C", "4i", 0.3822, 0, 0.3178], ["C", "4i", 0.4454, 0, 0.2002], ["C", "8j", 0.1551, 0.2155, 0.3852], ["C", "8j", 0.1608, 0.2544, 0.1331], ["C", "8j", 0.1737, 0.3069, 0.2834], ["O", "2a", 0, 0, 0], ["O", "4i", 0.2329, 0, 0.957], ["N", "4i", 0.3292, 0, 0.4056], ["N", "8j", 0.1343, 0.112, 0.2987], ["N", "8j", 0.1356, 0.1364, 0.1434], ["H", "4i", 0.029, 0, 0.315], ["H", "4i", 0.103, 0, 0.481], ["H", "4i", 0.4936, 0, 0.7463], ["H", "8j", 0.0634, 0.4243, 0.867], ["H", "8j", 0.1564, 0.2231, 0.5021], ["H", "8j", 0.1692, 0.2988, 0.0327], ["H", "8j", 0.1926, 0.3936, 0.3104], ["Cl", "8j", 0.0929, 0.1578, 0.7718]]}}, "measured": ["Measured at 150 K: a = 15.263 Å, b = 10.790 Å, c = 8.540 Å and β = 95.12° (Cowley et al., Dalton transactions, 2007; COD 7005191). The relaxed volume is 3.8% smaller. In the measured cell, the relaxed fractional coordinates put every atom but H within 0.25 Å of its measured place, and every H within 0.40 Å. A measured place of H is often rough, above all where it was found with X-rays, which hardly see H and put it too near the atom that it is bonded to."], "notes_on_the_results": {"notes": ["DFT reaches this structure both by itself and after a learned potential has taken the relaxation's first steps. No distortion of lower symmetry was looked for, except any that an order of spins or orbitals brings, so the crystal may be unstable against one.", "Through its 2 O, 2 N and 2 Cl, Re shares a corner with 1 Re (Re–O–Re 180°). That count leaves out C.", "The strongest bonds, judged by their lengths, form separate Re₂C₁₄O₃N₈H₁₆Cl₄ and C₂H₃N groups, and the shortest contact between those is H–H at 2.06 Å. That joins two of one kind of part, and not parts of different kinds. Between atoms other than H it is C–O at 3.12 Å.", "No moments survive from a start with parallel spins.", "The band gap is indirect, from the zone-boundary point k = (0.5, 0.5, −0.5) to the zone-boundary point k = (1, 0, −0.5). The least direct gap lies at the zone-boundary point k = (1, 0, −0.5). Here k is in the reciprocal axes of the conventional cell.", "In our tests on crystals of molecules, so narrow a gap in r²SCAN+rVV10 was typically 25 to 40% narrower than HSE06's."]}, "run_times": {"relaxation_and_ground_state": ["The learned potential PET-MAD, first guess at the structure, which DFT may not use (59 atoms): 28 s on 4 vCPUs (AMD EPYC).", "r²SCAN+rVV10 single point, 3 runs (59 atoms): from 7 s (12 k-points) to 16 s (18 k-points, spin-polarised) on 16 vCPUs (AMD EPYC), summing to 37 s.", "r²SCAN+rVV10 relaxation, 4 runs (59 atoms): from 14 s (72 k-points, 2 steps) to 30 s (18 k-points, 14 steps) on 16 vCPUs (AMD EPYC), summing to 81 s.", "r²SCAN+rVV10 single point with band energies, 2 runs (59 atoms, 18 k-points): 14 s (bands at 47 k-points) and 57 s (bands at 46 k-points) on 16 vCPUs.", "r²SCAN+rVV10+SOC single point with band energies (59 atoms, 12 k-points, bands at 10 k-points): 14 s on 16 vCPUs (AMD EPYC).", "Together these used 56 vCPU-minutes."]}}